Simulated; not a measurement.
{"formula": "PbTh2N2", "space_group": "I4/mmm", "property": "Bader charges", "method": {"name": "r²SCAN, with Bader's analysis of the density", "program": "our DFT code", "known_error": "In our tests on over 100 crystals, our DFT code's and VASP's mean charges of an element differed by 0.01 e in the median, and by about 0.3 e at most, in perchlorates, where our DFT code's match a calculation with all the electrons."}, "notes": ["A Bader charge is not an oxidation state: in a salt it's usually smaller, and in an alloy it also counts how the atoms share the space.", "Our own script averages the atoms' charges, and gives any maximum of the density on a bond between two like atoms of a non-metal or metalloid to those atoms.", "Electrons between the atoms, as in an electride, count as an atom's unless the density has a maximum there.", "The values leave out spin–orbit coupling."], "caution": "The crystal's structure or ground state is in some doubt; see the notes after the results.", "structure": {"cell": {"a": 4.036, "c": 14.776}, "sites": [["Pb", "2a", 0, 0, 0], ["Th", "4e", 0, 0, 0.3285], ["N", "4d", 0, 0.5, 0.25]], "relaxed_in": "r²SCAN", "starting_structure": "a calculated one from the Alexandria database"}, "values": {"mean_charges_e": {"Pb": -1.07, "Th": 2.27, "N": -1.73}, "mean_basin_volumes_Å3": {"Pb": 46.8, "Th": 22.6, "N": 14.2}}, "ground_state": {"method": "r²SCAN", "program": "our DFT code", "energy_above_hull_meV_per_atom": 0, "magnetic_order": "antiferromagnetic", "kind_of_order_is_decided_in_this_method": false}, "notes_on_the_results": {"notes": ["The remaining notes are on the crystal's structure and ground state.", "The magnetic order is undecided, since the lowest states are too close to rank with confidence. Only some starts reach its moments, and DFT often gives such a metal moments that the real one lacks, so this one's may not be real.", "Spin–orbit coupling takes the ground state's density of states at the Fermi level from 0.32 to 0.26 per eV per atom.", "The moments vanish in a run with spin–orbit coupling, so the magnetic order that is given may exist only without it."]}, "run_times": {"this_property": ["Our DFT code, r²SCAN single point with Bader charges (10 atoms, 400 k-points, spin-polarised): 46 s on 16 vCPUs (Intel Xeon)."]}}